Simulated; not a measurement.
{"formula": "Zr4FeAl", "space_group": "P4/mcc", "property": "electric field gradients and quadrupole couplings", "method": {"name": "r²SCAN", "program": "dft", "known_error": "In our tests on 74 crystals, none a known magnet or with a U, 83 quadrupole couplings lay typically 10% from the measured ones, but small ones can be far off, and in four salts with nearly degenerate d orbitals Fe's Mössbauer splittings were mostly 1.6 to 3 times too large."}, "notes": ["The gradients are for atoms at rest. Vzz is the tensor's principal value of largest size. A coupling is the size of eQVzz/h, for the isotope's tabulated quadrupole moment Q (Stone, IAEA, INDC(NDS)-0833, 2021).", "The gradients are those of the magnetic state, whose order, uneven filling of the orbitals or slight distortion can give a site a gradient or an asymmetry that the structure's symmetry forbids. Where it makes a site's atoms differ, the largest is given. An NQR line leaves out the hyperfine field of that order, which would split it.", "The remaining notes are on the crystal's structure and ground state.", "r²SCAN puts the magnetic metals Cr, Fe and Co too low in energy beside many of their compounds, so one that has been made can seem unstable, most of all where that element is among its competing phases.", "r²SCAN can give a metal moments that are too large, or that the real one lacks, and can choose the wrong order."], "caution": "Some of these results are doubtful; see the notes after them.", "structure": {"cell": {"a": 6.716, "c": 5.357}, "sites": [["Zr", "8m", 0.1493, 0.3305, 0], ["Fe", "2a", 0, 0, 0.25], ["Al", "2c", 0.5, 0.5, 0.25]], "relaxed_in": "r²SCAN", "starting_structure": "a calculated one from the Alexandria database"}, "values": {"sites": {"Zr": {"Vzz_1e21_V_per_m2": 6.89, "asymmetry": 0.55, "isotope": "91Zr", "quadrupole_coupling_size_MHz": 29.3, "highest_NQR_line_MHz": 8.35}, "Fe": {"Vzz_1e21_V_per_m2": -3.86, "asymmetry": 0.0}, "Al": {"Vzz_1e21_V_per_m2": 1.17, "asymmetry": 0.0, "Vzz_axis": "along c (towards a neighbouring Al)", "isotope": "27Al", "quadrupole_coupling_size_MHz": 4.14, "highest_NQR_line_MHz": 1.24}}}, "ground_state": {"method": "r²SCAN", "program": "dft", "energy_above_hull_meV_per_atom": 81, "magnetic_order": "antiferromagnetic", "kind_of_order_is_decided_in_this_method": false}, "notes_on_the_results": {"notes": ["By Löwdin's projections, Al's p orbital along the axis of Vzz holds 0.77 electrons, and the two across it 0.93 each on average. These counts move charge from anions to cations, so they compare only between sites with like neighbours, and to about 0.03 electron. In our tests an imbalance of under 0.2 electron followed the gradient poorly.", "At Zr and Fe, a coarser mesh of k-points may change the gradient by up to a quarter, or by 0.04 × 10²¹ V/m² where it is small.", "The remaining notes are on the crystal's structure and ground state.", "The magnetic order is undecided, since the lowest states are too close to rank with confidence."]}, "run_times": {"this_property": ["r²SCAN single point with electric field gradients, 2 runs (24 atoms, spin-polarised): 38 s (180 k-points) and 59 s (384 k-points) on 16 vCPUs (AMD EPYC).", "r²SCAN single point (24 atoms, 180 k-points, spin-polarised): 48 s on 16 vCPUs (AMD EPYC).", "Together these used 39 vCPU-minutes."]}}